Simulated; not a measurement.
{"material": "ZnO with Ce on 4.17% of the cation sites and compensating vacancies on 4.17% of the cation sites, stress-free", "series": ["ZnO with 2 X on cation sites and 2 cation vacancies, in a cell of 48 formula units, stress-free: the element X changes", "ZnO with n Ce on cation sites and n cation vacancies, in a cell of 48 formula units, stress-free: the number n changes"], "method": "Plane-wave PAW DFT in our DFT code, with static nuclei, in a neutral periodic cell of 48 formula units, Zn44Ce2O48. Structures were searched with the learned potential PET-MAD, which also proposed the steps, and relaxed on r²SCAN+rVV10's forces at the k-point (¼, ¼, ¼). Values in r²SCAN, PBEsol and LDA are each relaxed again in that functional, on its own lattice, and HSE06's are single points on the r²SCAN+rVV10 structures. Energies, gaps and charges are taken on four k-points that include Γ, after a search for lower electronic states, which also tries spin in the main method, and in the others if the gap is narrow. A gap is between the last filled and the first empty level there, a defect's included. The smooth cutoff is centred at 570 eV, or 510 eV in HSE06. The cell's size and c/a are free, and it keeps its hexagonal shape. The cations are in one fixed quasi-random arrangement. Coordinations are Hoppe's effective ones, with their weighted bond lengths. The dopants' and vacancies' sites aren't searched again in the reversed state, so it can differ in energy. Uniform reversal is a climbing elastic band on which the columns of atoms along c are held in step. The atoms are otherwise free. A barrier is its top over the starting state. That top wasn't tested for a second unstable direction, so a lower way may lie beside it. The polarisation is half the charge that a reversal moves along c, by Berry phases. Those phases, and the images' and the reversed state's energies, are at (¼, ¼, ¼). The steepest slope is the field along c at which the band's own path would run downhill throughout. Nothing is relaxed in a field, so it only estimates the intrinsic coercive field. Real films switch by nuclei and moving walls, at lower fields. The free path holds no atoms, and its barrier depends on the cell's size. It was searched with PET-MAD, on which its way between the saddles rests. The other methods have only the saddle that is highest in the main one.", "known_errors": ["The checks against measurements give mean differences, for r²SCAN+rVV10 unless another method is named. Our marks were set beforehand. A value's is in brackets, and changes between compositions or stresses have to be within 50% of their size, with 80% going the right way.", "The polarisation, against the remanent one of AlScN, AlBN, AlYN, AlGdN, GaScN and ZnMgO films: 7% off on 15 values (mark 10%); the changes are 37% off; 6 of 6 go the right way. This met our marks.", "The steepest slope of a uniform reversal's energy against its polarisation, in stress-free cells, against alloy films' coercive fields: 4.0 times as large on 9 values (mark 50%). This missed our marks. In clamped AlScN it's 6 times. Films switch by nuclei and moving walls.", "That slope's relative changes, against those of coercive fields: the changes are 39% off; 12 of 14 go the right way. This met our marks.", "Barriers have no measured values. Other dopants weren't checked, nor the effects of vacancies.", "VASP's r²SCAN+rVV10 differs by 1% on 6 barriers (of 228 meV per formula unit on average).", "In undoped crystals, on 24 barriers (of 409 meV per formula unit on average), the differences from the RPA are 3% for r²SCAN+rVV10, 4% for r²SCAN, 8% for PBEsol, 4% for LDA and 2% for HSE06.", "The free path is searched twice, the second time harder, and the lower sound one is kept. ", "Our DFT code warns that the Berry phases' mesh is coarse, but 2×2×4 k-points changed 7 polarisations by 0.2% at most.", "Another quasi-random arrangement of the dopants changed 12 uniform barriers by 4% on average, and 19 meV per formula unit at most."], "doubts": ["Some of these results are doubtful; see the notes after them."], "starting_state": {"r²SCAN+rVV10": {"a_A": 3.217, "c_A": 5.23, "c_over_a": 1.626, "mean_u": 0.3729, "least_and_most_buckling_of_a_column_A": [0.64, 0.8], "volume_per_cation_site_A3": 23.43, "by_element": {"Zn": {"coordination": 4.0, "bond_A": 1.965, "bader_charge_e": 1.29}, "Ce": {"coordination": 5.0, "bond_A": 2.239, "bader_charge_e": 2.35}, "O": {"coordination": 3.8, "bond_A": 1.972, "bader_charge_e": -1.28}}}, "gap_eV": {"r²SCAN+rVV10": 1.36, "HSE06": 2.72}}, "uniform_reversal": {"by the layered hexagonal structure": {"motion": "Each buckled layer flattens, and buckles the other way.", "barrier_meV_per_formula_unit": {"r²SCAN+rVV10": 116.4, "r²SCAN": 125.5, "PBEsol": 126.9, "LDA": 130.4, "HSE06": 135.6}, "polarisation_uC_per_cm2": {"r²SCAN+rVV10": 88.6, "r²SCAN": 87.8, "PBEsol": 88.8, "LDA": 91.4}, "steepest_slope_as_a_field_there_and_back_MV_per_cm": {"r²SCAN+rVV10": [18.3, 16.4], "r²SCAN": [18.3, 17.9], "PBEsol": [18.0, 18.0], "LDA": [19.6, 18.7]}, "reversed_state's_energy_meV_per_formula_unit": {"r²SCAN+rVV10": 10.4, "r²SCAN": 9.0, "PBEsol": 8.7, "LDA": 11.1}, "r²SCAN+rVV10": {"anions'_mean_travel_against_the_cations_A": 1.291, "effective_charge_of_an_anion_over_that_travel_e": -2.01, "images": {"charge_switched_uC_per_cm2": [0.0, 6.3, 14.6, 25.7, 40.6, 60.9, 87.9, 113.4, 134.5, 150.6, 162.1, 170.7, 177.2], "energy_meV_per_formula_unit": [0.0, 7.9, 29.4, 57.2, 86.1, 108.8, 116.7, 111.1, 91.8, 63.9, 37.2, 17.8, 10.4], "largest_force_left_eV_per_A": 0.05}}, "top": {"r²SCAN+rVV10": {"a_A": 3.425, "c_A": 4.45, "c_over_a": 1.299, "mean_u": 0.4949, "least_and_most_buckling_of_a_column_A": [0.01, 0.13], "volume_per_cation_site_A3": 22.6, "by_element": {"Zn": {"coordination": 4.4, "bond_A": 2.02, "bader_charge_e": 1.31}, "Ce": {"coordination": 3.8, "bond_A": 2.142, "bader_charge_e": 2.3}, "O": {"coordination": 4.2, "bond_A": 2.026, "bader_charge_e": -1.3}}}, "gap_eV": {"r²SCAN+rVV10": 1.37, "HSE06": 2.79}}}}, "lowest_free_path_found": {"search": "PET-MAD relaxed 10 paths, towards 1 reversed state. The one that was kept, by its r²SCAN+rVV10 top, began as the route by the layered hexagonal structure, taken by single columns. It has 17 high summits in PET-MAD, of which r²SCAN+rVV10 refined 2.", "barrier_meV_per_formula_unit": {"r²SCAN+rVV10": 61.1, "r²SCAN": 55.3, "PBEsol": 53.1, "LDA": 60.4, "HSE06": 48.4}, "r²SCAN+rVV10": {"barrier_eV_per_cell": 2.93, "barrier_over_the_lowest_uniform_one": 0.52, "columns_at_the_top": {"under a fifth of the way": 13, "on their way": 1, "over four fifths of the way": 10}}, "top": {"r²SCAN+rVV10": {"a_A": 3.236, "c_A": 5.288, "c_over_a": 1.634, "mean_u": 0.4783, "least_and_most_buckling_of_a_column_A": [-0.69, 0.82], "volume_per_cation_site_A3": 23.98, "by_element": {"Zn": {"coordination": 3.9, "bond_A": 1.962, "bader_charge_e": 1.29}, "Ce": {"coordination": 4.9, "bond_A": 2.239, "bader_charge_e": 2.37}, "O": {"coordination": 3.7, "bond_A": 1.969, "bader_charge_e": -1.28}}}, "gap_eV": {"r²SCAN+rVV10": 1.33, "HSE06": 2.68}}}, "changes": {"from": "ZnO, stress-free", "the barrier to uniform reversal by the layered hexagonal structure, in meV per formula unit": {"r²SCAN+rVV10": 8.8, "r²SCAN": 6.7, "PBEsol": 5.2, "LDA": 6.0, "HSE06": 4.4, "methods_agree_on_the_sign": "yes"}, "the barrier on the lowest free path found, in meV per formula unit": {"r²SCAN+rVV10": -5.8, "r²SCAN": -6.6, "PBEsol": -6.7, "LDA": -6.8, "HSE06": -7.3, "methods_agree_on_the_sign": "yes"}, "the polarisation that reverses by the layered hexagonal structure, in μC/cm²": {"r²SCAN+rVV10": 3.2, "r²SCAN": 2.9, "PBEsol": 3.2, "LDA": 3.1, "methods_agree_on_the_sign": "yes"}}, "r²SCAN+rVV10_structure_at_the_top_by_the_layered_hexagonal_structure": {"cell_A": [[10.275, 0.0, 0.0], [0.0, 11.865, 0.0], [0.0, 0.0, 8.9]], "fractional_positions": {"Zn": "0.9941 0.0093 0.9673; 0.1730 0.2483 0.9665; 0.0003 0.1764 0.2164; 0.1662 0.4156 0.2171; 0.9917 0.0111 0.4684; 0.1679 0.2521 0.4689; 0.9991 0.1757 0.7195; 0.1674 0.4139 0.7193; 0.0067 0.5094 0.9686; 0.1733 0.7555 0.9654; 0.0191 0.6761 0.2407; 0.1556 0.9255 0.2105; 0.0042 0.5038 0.4696; 0.0230 0.6743 0.6984; 0.1548 0.9252 0.7240; 0.3309 0.9998 0.9635; 0.4950 0.2447 0.9662; 0.3308 0.1572 0.2390; 0.4993 0.4082 0.2168; 0.5006 0.2488 0.4688; 0.3332 0.1531 0.6941; 0.5010 0.4114 0.7201; 0.3348 0.4953 0.9674; 0.4898 0.7589 0.9592; 0.3241 0.6592 0.2159; 0.4990 0.9339 0.2163; 0.3356 0.4963 0.4683; 0.3402 0.6585 0.7191; 0.5080 0.9218 0.7176; 0.6692 0.0064 0.9671; 0.8338 0.2589 0.9682; 0.6692 0.1725 0.2166; 0.8402 0.4234 0.2171; 0.6659 0.0053 0.4683; 0.8330 0.2564 0.4686; 0.6695 0.1731 0.7193; 0.8405 0.4259 0.7221; 0.6660 0.5010 0.9607; 0.8454 0.7520 0.9589; 0.8353 0.9236 0.2166; 0.6695 0.4945 0.4849; 0.8497 0.7575 0.4854; 0.6638 0.6751 0.7240; 0.8318 0.9202 0.7201", "Ce": "0.3219 0.8375 0.4749; 0.6541 0.6804 0.2408", "O": "0.9950 0.0106 0.2151; 0.1696 0.2503 0.2146; 0.9977 0.1749 0.4671; 0.1672 0.4184 0.4655; 0.9926 0.0087 0.7181; 0.1697 0.2485 0.7177; 0.9987 0.1742 0.9661; 0.1673 0.4163 0.9677; 0.0049 0.5083 0.2154; 0.1779 0.7616 0.2131; 0.0015 0.6664 0.4706; 0.1491 0.9252 0.4678; 0.0072 0.5059 0.7196; 0.1874 0.7600 0.7152; 0.0093 0.6732 0.9644; 0.1585 0.9224 0.9644; 0.3267 0.9948 0.2105; 0.4976 0.2445 0.2141; 0.3337 0.1767 0.4682; 0.5051 0.4163 0.4665; 0.3328 0.9867 0.7152; 0.4992 0.2467 0.7181; 0.3329 0.1628 0.9616; 0.5028 0.4144 0.9678; 0.3364 0.4963 0.2160; 0.4748 0.7661 0.2001; 0.3465 0.6597 0.4603; 0.5093 0.9150 0.4604; 0.3360 0.4954 0.7159; 0.4971 0.7552 0.7240; 0.3336 0.6615 0.9660; 0.5039 0.9244 0.9657; 0.6691 0.0049 0.2161; 0.8335 0.2580 0.2155; 0.6700 0.1709 0.4656; 0.8373 0.4210 0.4666; 0.6696 0.0064 0.7156; 0.8331 0.2597 0.7186; 0.6700 0.1718 0.9671; 0.8367 0.4262 0.9695; 0.6645 0.4969 0.2157; 0.8462 0.7573 0.2152; 0.6886 0.6609 0.4699; 0.8312 0.9200 0.4656; 0.6663 0.5044 0.7220; 0.8385 0.7531 0.7217; 0.6668 0.6725 0.9657; 0.8322 0.9189 0.9688"}}, "notes_on_the_results": {"doubts": ["On the route by the layered hexagonal structure, in r²SCAN+rVV10, r²SCAN, PBEsol and LDA, an atom ends on another site than its own, as when it fills a vacancy. That hop is part of the route's energies and of the charge that it moves."]}, "run_times": ["one route's r²SCAN+rVV10 relaxations and elastic bands in our DFT code, with starts and steps from PET-MAD (94 atoms): 728 s on 8 vCPUs (AMD EPYC 9755).", "a search for paths with PET-MAD, and its r²SCAN+rVV10 saddles in our DFT code, 2 runs (94 atoms): 2,649 to 6,092 s each on 16 vCPUs (AMD EPYC 9755, Intel Xeon Platinum 8488C).", "r²SCAN+rVV10 single points in our DFT code, with a search for lower electronic states and Bader charges (94 atoms): 986 s on 8 vCPUs (AMD EPYC 9755).", "the phases, bands and saddle relaxed again in r²SCAN, in our DFT code, with steps from PET-MAD (94 atoms): 857 s on 8 vCPUs (AMD EPYC 9755).", "r²SCAN single points in our DFT code, with a search for lower electronic states (94 atoms): 477 s on 8 vCPUs (AMD EPYC 9755).", "the phases, bands and saddle relaxed again in PBEsol, in our DFT code, with steps from PET-MAD (94 atoms): 710 s on 8 vCPUs (AMD EPYC 9755).", "PBEsol single points in our DFT code, with a search for lower electronic states (94 atoms): 332 s on 8 vCPUs (AMD EPYC 9755).", "the phases, bands and saddle relaxed again in LDA, in our DFT code, with steps from PET-MAD (94 atoms): 473 s on 8 vCPUs (AMD EPYC 9755).", "LDA single points in our DFT code, with a search for lower electronic states (94 atoms): 587 s on 8 vCPUs (AMD EPYC 9755).", "HSE06 single points in our DFT code, with a search for lower electronic states (94 atoms): 60 s on one H100.", "r²SCAN+rVV10 single points in our DFT code, with a search for lower electronic states and Berry phases (94 atoms): 638 s on 8 vCPUs (AMD EPYC 9755).", "r²SCAN single points in our DFT code, with a search for lower electronic states and Berry phases (94 atoms): 767 s on 8 vCPUs (AMD EPYC 9755).", "PBEsol single points in our DFT code, with a search for lower electronic states and Berry phases (94 atoms): 470 s on 8 vCPUs (AMD EPYC 9755).", "LDA single points in our DFT code, with a search for lower electronic states and Berry phases (94 atoms): 383 s on 8 vCPUs (AMD EPYC 9755)."]}